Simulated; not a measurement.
{"formula": "NbPd6Au2", "space_group": "P4_2/mnm", "property": "plasma frequency and Fermi velocity", "method": {"name": "r²SCAN", "program": "The DFT code and BoltzTraP2 26.3.1", "known_error": "In our tests on 28 metals, its plasma frequencies missed the measured ones by 13% in the median and were mostly too high, most of all in the magnets Fe and FeSn, at 1.7 and 2.6 times the measured."}, "notes": ["BoltzTraP2 interpolated the bands from 200 irreducible k-points. The sums over the Fermi surface are at 300 K, without spin–orbit coupling. The plasma frequency is Drude's, unscreened. All electrons are taken to have one mean free path λ, which isn't calculated. Correlations that make electrons heavier are left out."], "values": {"plasma_frequency_eV": 3.88, "rms_fermi_velocity_1e5_m_per_s": 4.51, "resistivity_times_mean_free_path_1e-16_ohm_m2": 16.0, "lowest_plasma_frequency_eV": 3.8, "highest_plasma_frequency_eV": 3.92, "resistivity_times_mean_free_path_along_best_axis_1e-16_ohm_m2": 15.8, "resistivity_times_mean_free_path_along_worst_axis_1e-16_ohm_m2": 16.4}, "structure": {"cell": {"a": 8.35, "c": 4.037}, "sites": [["Nb", "2a", 0, 0, 0], ["Pd", "4f", 0.3427, 0.3427, 0], ["Pd", "8i", 0.0041, 0.328, 0], ["Au", "4g", 0.3288, 0.6712, 0]], "relaxed_in": "r²SCAN", "starting_structure": "a calculated one from the Alexandria database"}, "ground_state": {"method": "r²SCAN", "program": "dft", "energy_above_hull_meV_per_atom": 19, "magnetic_order": "none"}, "notes_on_the_results": {"notes": ["The plasma frequency is 3.92 eV in the ab plane and 3.80 along c, with a root mean square of 3.88. On their own k-mesh, these sums have 0.44 states per eV and atom at the Fermi level.", "The resistivity times λ is 15.8 × 10⁻¹⁶ Ω m² in the ab plane and 16.4 along c, with a harmonic mean of 16.0."]}, "run_times": {"this_property": ["r²SCAN single point with band energies, 5 runs (18 atoms, 160 k-points): from 17 s (bands at 90 k-points) to 81 s (bands at 320 k-points) on 16 vCPUs (Intel Xeon), summing to 3.9 min.", "BoltzTraP2, band interpolation and Boltzmann transport, 3 runs (18 atoms, 10 bands): from 3 s (40 irreducible k-points) to 5 s (200 irreducible k-points) on 4 vCPUs (AMD EPYC), summing to 12 s.", "Together these used 63 vCPU-minutes."]}}